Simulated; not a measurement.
{"formula": "Ti2FeCoSb2", "space_group": "R3m", "property": "magnetic ground state among collinear orders", "method": {"name": "r²SCAN", "program": "dft", "known_error": "On metals of V to Ni other than oxides and halides in our tests, it told rightly whether a magnet has a net moment or is an antiferromagnet in 82 of 96, made strong magnets' net moments 14% too large on average, and gave moments to 13 of 22 that have no magnetic order. Its competing phases and elements may have used any of our builds. Put on one zero, their energies agreed within 0.13 meV per atom in nine of ten, but about one magnetic run in fifty ended in another state."}, "notes": ["The moments are spins alone, and a site's is that within a sphere whose radius is about 0.4 of its atom's shortest bond.", "A label such as Ti1 counts that element's sites, in the structure's order.", "The values with spin–orbit coupling rest on a further run, with no atom moved and the spins started along c. All the others leave it out.", "Moments that are too large can reverse the polarisation's sign, as they do in iron.", "r²SCAN puts the magnetic metals Cr, Fe and Co too low in energy beside many of their compounds, so one that has been made can seem unstable, most of all where that element is among its competing phases.", "In our tests r²SCAN made most magnetic metals' net moments too large, a few by over half. A weak moment can be several times too large, and even a large one may not be real."], "caution": "Some of these results are doubtful; see the notes after them.", "structure": {"cell": {"a": 4.172, "c": 20.605}, "sites": [["Ti", "3a", 0, 0, 0], ["Ti", "3a", 0, 0, 0.5024], ["Fe", "3a", 0, 0, 0.1272], ["Co", "3a", 0, 0, 0.6263], ["Sb", "3a", 0, 0, 0.2519], ["Sb", "3a", 0, 0, 0.7494]], "relaxed_in": "r²SCAN", "starting_structure": "a calculated one, made by putting other elements into a structure from the Materials Project or the Crystallography Open Database and relaxing it with the learned potential PET-OMat"}, "values": {"magnetic_order": "ferrimagnetic", "kind_of_order_is_decided_in_this_method": true, "net_moment_μB_per_formula_unit": 0.99, "magnetisation_T": 0.11, "site_moments_μB": {"Ti1": -0.2, "Ti2": -0.53, "Fe": 1.85, "Co": 0.05}, "spin_polarisation_at_fermi_level_percent": -95, "with_spin_orbit": {"sizes_of_spin_moments_μB": {"Ti": {"from": 0.2, "to": 0.54}, "Fe": 1.85}, "net_spin_moment_μB_per_formula_unit": 0.99}, "without_it_on_the_same_k_points": {"sizes_of_spin_moments_μB": {"Ti": {"from": 0.2, "to": 0.54}, "Fe": 1.85}, "net_spin_moment_μB_per_formula_unit": 0.99}, "list_of_orders": [{"order": "parallel spins on Fe with Ti2 opposed", "energy_meV_per_magnetic_atom": 0}, {"order": "spins opposed in none of the Fe–Fe pairs at 4.17 Å, none at 7.23 Å and all at 7.28 Å", "energy_meV_per_magnetic_atom": 6.7}, {"order": "spins opposed in 1/3 of the Fe–Fe pairs at 4.17 Å, 2/3 at 7.23 Å and 1/6 at 7.28 Å", "energy_meV_per_magnetic_atom": 24}, {"order": "spins opposed in 2/3 of the Fe–Fe pairs at 4.17 Å, 1/3 at 7.23 Å and 2/3 at 7.28 Å", "energy_meV_per_magnetic_atom": 60}]}, "ground_state": {"method": "r²SCAN", "program": "dft", "energy_above_hull_meV_per_atom": 33}, "notes_on_the_results": {"notes": ["By their coarse meshes of k-points, the list's energies can be several meV off.", "The polarisation is averaged over about 0.1 eV, and is negative since it favours the minority spin.", "This is the lowest state found from 12 collinear starts. The list's distances and energies, per Fe, are from rougher runs with fewer k-points, on the structure relaxed from parallel spins. With the full k-points, and relaxed only where that promised a gain, the best other state whose large spins aren't parallel lies 6.7 meV per Fe higher. The list leaves out further states, from +65 up.", "The majority spin has a gap of 0.79 eV, with the Fermi level within 0.05 eV of its lower edge."]}}